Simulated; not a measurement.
{"formula": "FePd", "space_group": "P4/mmm", "property": "vacancy", "of": {"defect": "Pd vacancy", "charge": 0}, "method": {"name": "r²SCAN supercell, relaxed in a fixed cell", "program": "dft", "known_error": "In 25 pure metals the vacancy's energy was 0.3 eV from the measured one on average and up to 1.1 eV off; no alloy or metallic compound was checked, and of magnetic compounds only two oxides, whose O vacancies were 0.3 and 0.9 eV too high."}, "notes": ["It is in a ferromagnetic supercell of 64 atoms that repeats every 10.7 Å.", "In the compound the chemical potential of Pd is at most its element's, and wherever it is lower, the vacancy costs less by as much.", "The remaining notes are on the crystal's structure and ground state.", "r²SCAN puts the magnetic metals Cr, Fe and Co too low in energy beside many of their compounds, so one that has been made can seem unstable, most of all where that element is among its competing phases.", "r²SCAN can give a metal moments that are too large, or that the real one lacks, and can choose the wrong order."], "structure": {"cell": {"a": 2.706, "c": 3.738}, "sites": [["Fe", "1a", 0, 0, 0], ["Pd", "1d", 0.5, 0.5, 0.5]], "relaxed_in": "r²SCAN", "starting_structure": "a calculated one from the Materials Project"}, "values": {"formation_energy_with_its_atom_put_in_its_element_eV": 2.07, "the_same_with_no_atom_moved_eV": 2.22, "element_as": "fcc Pd (space group Fm-3m, ferromagnetic in r²SCAN, unlike the real metal; the moments lower it by about 10 meV per atom)", "change_of_net_moment_muB": -0.3}, "ground_state": {"method": "r²SCAN", "program": "dft", "energy_above_hull_meV_per_atom": 3, "magnetic_order": "ferromagnetic"}, "notes_on_the_results": {"notes": ["Relaxing moves the nearest atoms: 8 Fe by 0.03 Å inwards on average; 4 Pd by 0.04 Å inwards on average.", "A learned potential (PET-OMat) gave DFT its first guess, and found no other low minimum by pushing the atoms around this vacancy."]}, "run_times": {"this_property": ["The learned potential PET-OMat, relaxations of a supercell with a vacancy (63 atoms, 1 defect position): 25 s on 16 vCPUs (AMD EPYC).", "r²SCAN relaxation in a fixed cell, 2 runs (16 k-points, spin-polarised): 12 min (64 atoms, 4 steps) and 14 min (63 atoms, 5 steps) on 16 vCPUs (Intel Xeon).", "r²SCAN single point, 2 runs (2 atoms, spin-polarised): 5 s (512 k-points) and 27 s (6,144 k-points) on 4 vCPUs (Intel Xeon).", "r²SCAN single point, 2 runs (63 atoms, spin-polarised): 88 s (16 k-points) and 18 min (192 k-points) on 16 vCPUs.", "Together these used 12 vCPU-hours.", "Its runs, timed or not, include those on the perfect crystal, but not any shared ones behind its element's energy."]}}